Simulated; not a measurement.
{"material": "amorphous SiO₂/largely crystalline HfO₂ with an oxide layer of 75% V and 25% La", "family": "dipole layers between amorphous silica and largely crystalline hafnia", "design": {"dopant": "La", "codopant": "V", "share": 75}, "added_cations_1e14_per_cm2": {"La": 1.81, "V": 5.44}, "method": "Learned potentials made this structure. NEP89 quenched the two films, and PET-MAD relaxed them, and then, with every mass set to 25 u, melted the middle of the stack at 5000 K, held it at 3200 K for 4.5 ps, cooled it to 1400 K in 9 ps and then to 100 K, and relaxed it. r²SCAN at 500 eV (PAW, Γ point, dipole correction) then relaxed it for up to 12 steps, towards 0.12 eV/Å. Atoms tagged 0 stayed where the potentials put them, and those tagged 2 moved as one body. The undoped stacks' and crystalline oxides' values were calculated beforehand in the DFT code, with the same PAW files. A threshold shift is the vacuum step of a blank, which is the same stack with a layer of HfO₂, less this stack's.", "check_against_measurements": "This method missed its check: for six elements, differences between mean shifts were 0.32 V off, where 0.25 was allowed and predicting no change gives 0.44. That supports a large change's direction, and not its size. The other quantities are unchecked. No measured shift was compared for V.", "limits": "There is no silicon channel, gate metal or fixed charge, and the layer was put at the interface by hand. The potentials have no explicit long-range electrostatics. PET-MAD's energies favour large dipoles more than r²SCAN's do, so it probably exaggerates differences between layers. The slab's free faces can set its gap. The melt's height is fixed by an assumed volume for each oxide, which the added thickness mostly repeats.", "note": "This is one small glass. Its step scatters from glass to glass by 0.6 to 1.2 V, depending on the layer, so only the mean of many is a prediction. A state's shares are as the DFT code divides it among the atoms, and another division would give other shares.", "zero_of_the_shifts": "The blank only adds HfO₂ to HfO₂, which should shift nothing, yet its vacuum step lies 0.26 ± 0.05 V from that of the stack with no layer, for an unknown cause. So the zero of these shifts is unsure by about that much, and those from the blank were mostly more negative than the measured ones.", "threshold_shift_of_all_cells_V": {"mean": -0.343, "standard_error": 0.073, "cells": 127, "mean_from_the_stack_with_no_layer": -0.077}, "r2SCAN": {"vacuum_step_hafnia_less_silica_eV": -1.193, "slab_gap_eV": 1.93, "highest_filled_state_shares": {"O": 0.94, "Si": 0.03, "Hf": 0.0, "V": 0.01, "La": 0.02}, "lowest_empty_state_shares": {"O": 0.25, "Si": 0.01, "Hf": 0.0, "V": 0.74, "La": 0.0}, "threshold_shift_V": -0.366, "largest_force_left_eV_per_angstrom": 0.379, "dopants": {"La": {"effective_coordination_number": 4.8, "oxygen_bond_angstrom": 2.39, "share_of_its_oxygens_on_Si": 0.33, "share_of_its_oxygens_on_Hf": 0.25}, "V": {"effective_coordination_number": 3.62, "oxygen_bond_angstrom": 1.708, "share_of_its_oxygens_on_Si": 0.18, "share_of_its_oxygens_on_Hf": 0.41}}, "Si_O_Si_bridges": 45, "oxygens_on_one_Si": 6, "O_O_bonds": 0}, "structure_from_the_learned_potentials": {"cell_angstrom": [10.5, 10.5, 30.0], "elements": "O O Si O O O O Si Si O O Si O O O Si O O Si Si Si O O Si O O O Si O O Si Si O O O O O Si Si O O O Si Si O O Si O O Si O O O O O O O O O Si O Si Si O O O O Si Si O O Si O Hf O Hf O Hf Hf O O Hf Hf O O O O Hf O O O O O O O Hf O Hf O Hf O Hf O O Hf O O Hf O O O Hf O Hf O O O O O Hf O O O Hf O O O O Hf Hf O Hf Hf Hf O O O Hf O O O O O Hf V O V O V La O V O O O O O O O O O O O V O V O La O O", "tags": "01110100010100111001001000001100110001001010111011101010000110101111011111221112112122221122211211111212211122222222111112111212122112122221122211111111111111111111111111", "positions_angstrom": [[2.293, 9.936, 7.291], [7.563, 0.689, 10.392], [5.179, 7.893, 12.042], [2.845, 5.678, 10.63], [10.026, 10.475, 7.496], [9.264, 7.276, 12.982], [7.614, 9.796, 6.187], [3.198, 8.731, 6.696], [0.568, 2.601, 8.764], [1.749, 3.013, 13.283], [9.346, 1.275, 5.399], [3.778, 0.19, 11.732], [1.461, 1.271, 8.772], [9.196, 4.045, 5.53], [4.147, 3.745, 13.84], [6.399, 6.194, 9.927], [6.674, 7.844, 12.692], [6.15, 9.936, 8.343], [1.002, 10.329, 8.19], [7.155, 4.033, 11.942], [3.392, 6.002, 7.573], [3.493, 7.612, 7.849], [6.856, 2.994, 13.187], [0.441, 7.893, 5.896], [5.853, 1.203, 6.381], [0.282, 7.858, 7.538], [1.754, 5.787, 7.639], [6.083, 5.442, 6.838], [7.836, 6.754, 10.569], [4.75, 0.436, 10.421], [0.398, 6.431, 8.348], [9.341, 2.633, 6.32], [6.22, 4.722, 10.721], [3.449, 3.274, 11.1], [2.081, 8.043, 5.624], [0.166, 2.857, 7.222], [4.703, 9.292, 6.215], [2.958, 4.27, 9.895], [6.062, 10.117, 6.726], [10.09, 9.16, 5.315], [0.846, 2.146, 18.622], [6.029, 2.026, 8.842], [2.764, 6.602, 11.915], [9.2, 10.286, 6.091], [1.048, 9.334, 9.409], [1.471, 3.768, 9.43], [0.595, 10.497, 12.206], [9.614, 5.577, 7.752], [9.95, 1.082, 11.717], [3.353, 2.94, 12.734], [9.674, 2.227, 9.45], [6.267, 6.156, 8.281], [4.146, 6.817, 12.709], [4.55, 5.86, 6.371], [2.134, 0.184, 11.568], [10.116, 6.56, 5.384], [7.469, 5.895, 6.065], [5.995, 3.833, 6.842], [8.076, 2.392, 7.299], [6.125, 0.579, 9.556], [4.487, 9.329, 12.291], [9.087, 5.544, 6.176], [8.833, 1.717, 10.712], [3.85, 4.76, 8.542], [10.472, 9.065, 11.628], [2.272, 8.001, 11.297], [5.349, 7.332, 10.495], [0.87, 8.278, 10.551], [6.465, 2.39, 7.324], [8.294, 3.164, 11.211], [0.344, 6.847, 9.913], [7.876, 6.851, 12.215], [6.276, 4.534, 20.984], [7.986, 0.742, 20.398], [4.571, 0.512, 22.676], [8.063, 1.774, 24.255], [2.692, 0.138, 17.422], [1.024, 5.776, 20.518], [1.235, 6.385, 17.203], [6.309, 2.925, 24.683], [10.021, 4.793, 13.85], [4.67, 5.856, 20.581], [9.809, 4.36, 23.152], [9.822, 1.876, 20.717], [4.571, 5.762, 22.67], [9.816, 0.484, 24.629], [1.06, 0.517, 22.671], [4.565, 7.022, 24.252], [1.466, 7.418, 19.432], [5.568, 0.27, 16.215], [9.819, 8.175, 24.682], [8.067, 8.49, 22.868], [4.568, 8.489, 22.863], [6.399, 9.9, 21.066], [2.868, 7.702, 17.194], [4.564, 1.774, 24.255], [6.19, 1.912, 20.511], [6.467, 3.458, 19.14], [4.587, 10.063, 19.148], [6.116, 8.543, 19.572], [2.774, 9.865, 21.005], [1.061, 1.775, 24.253], [4.881, 5.767, 16.096], [1.06, 3.241, 22.862], [1.062, 7.025, 24.248], [4.168, 7.558, 19.624], [1.184, 4.624, 15.832], [9.75, 3.378, 19.299], [6.32, 0.484, 24.626], [4.563, 3.236, 22.86], [2.813, 5.732, 24.614], [9.816, 9.612, 23.155], [8.059, 5.768, 22.671], [2.812, 4.355, 23.149], [8.061, 3.24, 22.864], [1.055, 5.765, 22.668], [2.806, 1.931, 20.541], [2.845, 4.975, 20.967], [5.653, 8.219, 17.534], [10.017, 8.42, 19.378], [7.646, 9.079, 15.925], [2.813, 8.172, 24.68], [7.217, 2.698, 15.821], [4.436, 0.854, 20.638], [9.894, 4.499, 21.014], [6.314, 5.732, 24.628], [9.888, 7.021, 20.835], [6.313, 8.174, 24.685], [2.842, 9.004, 18.836], [6.319, 9.607, 23.157], [8.071, 0.517, 22.673], [1.129, 0.864, 20.569], [8.052, 6.094, 20.554], [6.312, 4.359, 23.154], [8.129, 2.215, 18.884], [9.811, 2.926, 24.682], [2.813, 0.483, 24.622], [8.065, 7.022, 24.256], [2.812, 2.924, 24.68], [8.042, 7.717, 19.294], [9.541, 9.84, 20.847], [1.066, 8.492, 22.858], [9.81, 5.733, 24.624], [2.816, 9.608, 23.155], [0.088, 6.278, 13.687], [10.344, 7.874, 17.452], [8.052, 2.343, 14.444], [0.004, 0.388, 16.702], [0.935, 3.285, 14.848], [9.813, 9.248, 15.229], [0.628, 10.377, 13.787], [6.521, 9.663, 16.986], [2.985, 5.334, 17.814], [5.452, 5.448, 18.722], [0.484, 6.996, 15.18], [0.449, 5.046, 18.673], [7.63, 5.351, 12.752], [0.977, 9.954, 19.127], [1.599, 6.035, 12.87], [3.952, 1.399, 12.815], [5.108, 2.822, 17.951], [6.295, 7.088, 20.993], [1.931, 2.176, 15.884], [1.363, 1.145, 17.237], [8.159, 4.733, 19.05], [4.336, 6.316, 17.483], [7.313, 10.131, 18.604], [4.786, 2.553, 15.779], [8.097, 0.743, 14.282], [9.869, 2.612, 14.919]]}, "structure_after_r2SCAN": {"cell_angstrom": [10.5, 10.5, 30.0], "elements": "O O Si O O O O Si Si O O Si O O O Si O O Si Si Si O O Si O O O Si O O Si Si O O O O O Si Si O O O Si Si O O Si O O Si O O O O O O O O O Si O Si Si O O O O Si Si O O Si O Hf O Hf O Hf Hf O O Hf Hf O O O O Hf O O O O O O O Hf O Hf O Hf O Hf O O Hf O O Hf O O O Hf O Hf O O O O O Hf O O O Hf O O O O Hf Hf O Hf Hf Hf O O O Hf O O O O O Hf V O V O V La O V O O O O O O O O O O O V O V O La O O", "tags": "01110100010100111001001000001100110001001010111011101010000110101111011111221112112122221122211211111212211122222222111112111212122112122221122211111111111111111111111111", "positions_angstrom": [[2.293, 9.936, 7.291], [7.614, 0.644, 10.324], [5.26, 7.874, 12.031], [2.857, 5.408, 10.863], [10.026, 10.475, 7.496], [9.24, 7.234, 12.816], [7.614, 9.796, 6.187], [3.198, 8.731, 6.696], [0.568, 2.601, 8.764], [1.578, 2.763, 12.968], [9.346, 1.275, 5.399], [3.859, 0.14, 11.754], [1.461, 1.271, 8.772], [9.196, 4.045, 5.53], [3.814, 3.805, 13.63], [6.415, 6.129, 9.899], [6.756, 7.803, 12.646], [6.15, 9.936, 8.343], [1.002, 10.329, 8.19], [7.082, 3.934, 11.898], [3.392, 6.002, 7.573], [3.493, 7.612, 7.849], [6.459, 2.981, 13.077], [0.441, 7.893, 5.896], [5.853, 1.203, 6.381], [0.282, 7.858, 7.538], [1.754, 5.787, 7.639], [6.083, 5.442, 6.838], [7.863, 6.652, 10.5], [4.814, 0.408, 10.445], [0.398, 6.431, 8.348], [9.341, 2.633, 6.32], [6.267, 4.616, 10.606], [3.444, 3.007, 10.893], [2.081, 8.043, 5.624], [0.166, 2.857, 7.222], [4.703, 9.292, 6.215], [2.963, 4.178, 9.859], [6.062, 10.117, 6.726], [10.09, 9.16, 5.315], [0.246, 2.044, 18.317], [6.029, 2.026, 8.842], [2.902, 6.625, 11.866], [9.2, 10.286, 6.091], [0.937, 9.369, 9.433], [1.459, 3.793, 9.375], [0.685, 10.366, 12.227], [9.614, 5.577, 7.752], [10.044, 0.825, 11.53], [3.2, 2.846, 12.535], [9.667, 2.344, 9.498], [6.267, 6.156, 8.281], [4.254, 6.804, 12.709], [4.55, 5.86, 6.371], [2.226, 0.064, 11.605], [10.116, 6.56, 5.384], [7.469, 5.895, 6.065], [5.995, 3.833, 6.842], [8.076, 2.392, 7.299], [6.157, 0.575, 9.548], [4.603, 9.312, 12.323], [9.087, 5.544, 6.176], [8.895, 1.623, 10.717], [3.85, 4.76, 8.542], [10.791, 8.83, 11.75], [2.597, 7.909, 10.912], [5.389, 7.268, 10.493], [1.067, 8.22, 10.496], [6.465, 2.39, 7.324], [8.32, 2.954, 11.478], [0.429, 6.809, 9.912], [7.868, 6.736, 12.134], [5.63, 4.422, 20.687], [7.352, 0.632, 20.103], [3.916, 0.397, 22.373], [7.408, 1.659, 23.952], [2.026, -0.004, 17.155], [0.378, 5.641, 20.229], [0.704, 6.283, 17.019], [5.654, 2.81, 24.38], [10.276, 4.676, 13.149], [4.024, 5.742, 20.277], [9.154, 4.245, 22.849], [9.198, 1.755, 20.411], [3.916, 5.647, 22.367], [9.161, 0.368, 24.326], [0.405, 0.402, 22.368], [3.91, 6.906, 23.949], [0.844, 7.273, 19.135], [5.036, 0.067, 15.881], [9.164, 8.06, 24.379], [7.412, 8.375, 22.565], [3.913, 8.374, 22.56], [5.743, 9.796, 20.765], [2.304, 7.628, 16.931], [3.909, 1.659, 23.952], [5.541, 1.803, 20.191], [5.859, 3.356, 18.847], [3.964, 9.943, 18.83], [5.482, 8.424, 19.29], [2.145, 9.742, 20.701], [0.406, 1.66, 23.95], [4.285, 5.744, 15.805], [0.405, 3.126, 22.559], [0.407, 6.91, 23.945], [3.55, 7.455, 19.337], [0.899, 4.498, 15.462], [9.127, 3.252, 18.993], [5.665, 0.369, 24.323], [3.908, 3.121, 22.557], [2.158, 5.617, 24.311], [9.161, 9.497, 22.852], [7.404, 5.652, 22.368], [2.157, 4.24, 22.846], [7.406, 3.126, 22.561], [0.4, 5.65, 22.365], [2.185, 1.799, 20.237], [2.201, 4.856, 20.678], [5.12, 8.07, 17.229], [9.37, 8.303, 19.094], [7.223, 9.003, 15.688], [2.158, 8.057, 24.377], [6.915, 2.276, 15.583], [3.817, 0.722, 20.336], [9.256, 4.367, 20.711], [5.659, 5.617, 24.325], [9.249, 6.887, 20.528], [5.658, 8.059, 24.382], [2.203, 8.907, 18.571], [5.664, 9.492, 22.854], [7.416, 0.402, 22.37], [0.501, 0.752, 20.27], [7.404, 5.978, 20.255], [5.657, 4.244, 22.851], [7.503, 2.101, 18.597], [9.156, 2.811, 24.379], [2.158, 0.368, 24.319], [7.41, 6.907, 23.953], [2.157, 2.809, 24.377], [7.401, 7.596, 19.007], [8.873, 9.714, 20.567], [0.41, 8.377, 22.555], [9.155, 5.618, 24.321], [2.161, 9.493, 22.852], [0.078, 6.239, 13.446], [9.77, 7.795, 17.175], [7.735, 2.174, 14.167], [-0.627, 0.375, 16.39], [0.617, 3.217, 14.451], [9.41, 9.124, 14.953], [0.511, 10.332, 13.798], [6.009, 9.509, 16.691], [2.426, 5.27, 17.595], [4.877, 5.364, 18.441], [0.025, 6.775, 15.059], [-0.162, 4.906, 18.372], [7.586, 5.255, 12.705], [0.321, 9.822, 18.876], [1.673, 6.566, 12.914], [3.957, 1.376, 12.821], [4.576, 2.754, 17.564], [5.648, 6.972, 20.709], [1.437, 2.044, 15.579], [0.773, 1.082, 16.911], [7.542, 4.622, 18.75], [3.777, 6.27, 17.206], [6.71, 10.021, 18.322], [4.435, 2.371, 15.412], [7.928, 0.607, 13.804], [9.455, 2.74, 14.553]]}, "run_times": ["melt and quench of 2 cells with the learned potential PET-MAD, 64 runs (170 atoms): 3,049 to 9,246 s each on 4 vCPUs (AMD EPYC).", "r²SCAN relaxation, 128 runs (170 atoms): 120 to 1,245 s each on 16 vCPUs (AMD EPYC, Intel Xeon).", "HSE06 single point, 4 runs (170 atoms): 857 to 1,393 s each on 16 vCPUs (AMD EPYC, Intel Xeon)."]}